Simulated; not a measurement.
{"step": "Co(iPr-dad)2* → Co(iPr-dad)* + iPr-dad*", "covered_by": "iPr-dad*, 1 in the cell, or 0.7 a nm²", "abbreviations": {"iPr-dad": "1,4-diisopropyl-1,4-diazabutadiene, C8H16N2"}, "face": "CoSi₂(111)", "about": "Part of a network of reactions for the thermal atomic layer deposition of CoSi2 on itself. The slab was cut from the crystal at rev-vdW-DF2's lattice (a = 5.349 Å), and is 10.7 Å thick, with its lowest 50% of atoms held and Si outermost. In rev-vdW-DF2 it had the lowest surface energy of 18 endings of 9 low-index faces that aren't polar, each in its smallest cell, at chemical potentials midway between those of the film's equilibria with its two neighbouring solids. In rev-vdW-DF2's tests of this slab with Cl, CO and an adatom, a finer k-mesh than the energies' moved an energy of adsorption by up to 0.02 eV (1.6%), a wider cell (where the site was the same) by 0.01 eV (1.2%), and more held layers by 0.09 eV (7.5%), where the percentages are of those energies' mean size.", "method": "Plane-wave PAW DFT in our DFT code. rev-vdW-DF2 made the structures and vibrations, from starts that learned potentials proposed, and r²SCAN+rVV10, optB88-vdW and RPBE are single points on those structures. optB88-vdW is close kin to rev-vdW-DF2, so their agreement shows little. RPBE has no dispersion, so it binds large fragments too weakly, to the slab and to each other. A star marks what is adsorbed. Energies are electronic, with no zero-point energy unless they say so. PET-MAD ran with D3 dispersion. The slab is Co48Si96, with its lowest 72 atoms held, in a cell of 1.49 nm² by 32.5 Å, with a dipole correction. Its k-mesh is 2×2 shifted for structures and 3×3 shifted for energies, which are extrapolated from a Gaussian smearing of 0.2 eV. Each energy had a search for lower electronic states. rev-vdW-DF2's also tested for a magnet, and the other methods have spin only where it found one. In a bond or a structure the slab's atoms are marked (s) and the layer's (l), and z is from the slab's highest atom under the layer alone. Atoms count as bonded within 1.22 times the sum of their covalent radii plus 0.1 Å, and hollows of different stacking aren't told apart. Wavenumbers are with the slab held still, so by the reduced mass the stretch of a bond to one of its atoms is too low, by up to about half where that atom is much the lighter. The layer is held still too, so the stretch of a heavy atom's bond to one of its light atoms can be several times too low. The layer's copies are spectators, and whatever the equation names is added to them. Every structure has that same count, which stay whole on the slab but are arranged anew, and its energy is taken against the layer alone, as its own search arranged it, which needn't be the lowest way. What is added can squeeze the spectators into the rest of a small cell, which can cost more than on a wide face at this coverage. Only a metal atom that is added, bare or in a complex, may bond to spectators, and not if one of its ligands is their like. Any other bond to one counts as another species, and so as another step. Whether such a layer would form, or last at a process's temperature, isn't tested here. Each reactant and product is at its lowest found, in a cell of its own with the whole layer. But Co(iPr-dad)2* was sought by landing the free molecule, so a lower form may lie behind a barrier. A path may pass through such a form, and the values still count from the given one.", "the_layer_alone_in_rev-vdW-DF2": {"copies_by_their_bonds": {"N to 1 Co and 1 Si (×2)": 1}}, "search": "The learned potential PET-MAD began 32 scans, tried tops in 208 further arrangements of the spectators, and refined the lowest. DFT tried 2 of its lowest paths, and a lower one may exist. Moves between sites, of the spectators too, are taken to be faster than the step.", "known_errors": ["Against 15 barriers of small molecules on Ru, Rh, Ir and NiAl, derived from measurements (three are those of functionals that match molecular beams, one of them RPBE), the mean absolute error was 0.41 eV (46% of the mean size) in rev-vdW-DF2, 0.50 (55%) in r²SCAN+rVV10, 0.35 (39%) in optB88-vdW and 0.16 (18%) in RPBE. On average rev-vdW-DF2 put the 7 from the gas 0.56 eV (77%) too low, the 5 splittings on the surface 0.29 eV (31%) too low and the 3 recombinations 0.28 eV (22%) too high. In rev-vdW-DF2, 29 differences between them of over 0.2 eV (0.87 on average) were 58% off, and 86% had the right sign. So rev-vdW-DF2 missed our pass mark (0.2 eV and 25%, with differences under 50% off and 85% right in sign). RPBE met it. Trends between faces are barely tested. No measured case had a halogen, a precursor or a large ligand, or was on Mo or a silicide.", "In all 26 whole reactions that were checked against tabulated enthalpies (of metal halides, carbonyls and RuO₄), all four methods put the way from the gaseous precursor to the film too far uphill, by a mean 1.6 to 1.9 eV a molecule (47% to 57% of the mean size). Their spread doesn't show this error, and how it's shared among the steps is unknown.", "That check is of clean faces. Among spectators only two values were checked, water's binding among O on Ru and CO's barrier to burning among O on Rh (with 0.44 of a layer, against the measured 0.5), and the mean absolute error was 0.18 eV (20% of the mean size) in rev-vdW-DF2, 0.33 (37%) in r²SCAN+rVV10, 0.18 (21%) in optB88-vdW and 0.27 (30%) in RPBE. These are too few for a pass.", "A lower arrangement may exist. A fragment that is no step's reactant has seldom had such a start.", "Of 161 random states and tops on covered faces, a search twice as long from another seed found one lower by over 0.1 eV for 29 (18%), by 1.12 eV at most, and only a higher one for 25. It found one for 1 of the 2 that had none.", "In 14 random cases with no spin in the narrower cells, VASP's r²SCAN+rVV10 gave the saddles' heights over their two ends within 0.008 eV of this program's on average (1.0% of their mean size), and 0.04 eV at worst."], "outcome": "The top is a saddle that was converged on DFT's forces, with a negative curvature along its mode. DFT relaxations from its two sides gave the structures before and after it. Those could stop at 0.05 eV/Å, so either may be a shelf and no true minimum. It's the highest point of a path of several stages, not all of which DFT followed.", "top_above_the_reactants_eV": {"covered": {"rev-vdW-DF2": 1.7, "r²SCAN+rVV10": 1.57, "optB88-vdW": 1.79, "RPBE": 2.45, "range": "0.88 eV, 47% of their mean size (0.22 eV without RPBE)"}, "clean": {"rev-vdW-DF2": 0.62, "r²SCAN+rVV10": 0.35, "optB88-vdW": 0.59, "RPBE": 0.52}}, "top_above_the_free_molecule_eV": {"covered": {"rev-vdW-DF2": 0.43, "r²SCAN+rVV10": 0.15, "optB88-vdW": 0.14, "RPBE": 3.02, "range": "2.88 eV, 308% of their mean size (0.29 eV without RPBE)", "signs": "agree"}, "clean": {"rev-vdW-DF2": -0.88, "r²SCAN+rVV10": -1.09, "optB88-vdW": -1.12, "RPBE": 0.93}}, "rise_of_the_top_from_the_clean_face_eV": {"rev-vdW-DF2": 1.31, "r²SCAN+rVV10": 1.24, "optB88-vdW": 1.26, "RPBE": 2.09, "range": "0.85 eV, 58% of their mean size (0.07 eV without RPBE)", "signs": "agree"}, "rates": {"about": "By transition-state theory, at kT/h over the highest in free energy of the top and the two sides, with no tunnelling, diffusion or count of equivalent paths. Where two fragments meet, a constant is per site, and is to be multiplied by both coverages. The adsorbate's atoms vibrate harmonically on a rigid slab, with imaginary modes and those under 50 cm⁻¹ raised to that, which understates the entropy of what is loosely bound. They leave out the layer's own vibrations and the entropy of its arrangements. The products apart have no energy here, so no rise to them is counted.", "°C": [200, 300, 400], "forward": {"rev-vdW-DF2_zero_point_change_to_the_top_eV": -0.02, "rev-vdW-DF2_prefactor_over_the_top_at_300_°C_per_s": "4.3e+12", "log10_rate_constant_per_s": {"rev-vdW-DF2": [-5.4, -2.2, 0.1], "r²SCAN+rVV10": [-3.9, -1.0, 1.1], "optB88-vdW": [-6.2, -2.9, -0.6], "RPBE": [-13.3, -8.7, -5.5], "range": [9.4, 7.7, 6.6], "range_without_RPBE": [2.3, 1.9, 1.7]}}, "from_the_gas": {"about": "Of an ideal gas that is trapped at every collision, and then either leaves or takes this step, on 15 sites a nm². It assumes a free way to where the path begins, which may be a ready hole in the layer, so the real chance may be orders of magnitude lower.", "collisions_per_site_and_s_at_10_Pa": [4400.0, 4000.0, 3700.0], "log10_chance_per_collision_if_the_way_in_is_free": {"rev-vdW-DF2": [-12.1, -11.1, -10.3], "r²SCAN+rVV10": [-9.1, -8.6, -8.2], "optB88-vdW": [-9.0, -8.5, -8.2], "RPBE": [-39.6, -33.8, -29.7], "range": [30.6, 25.3, 21.5], "range_without_RPBE": [3.1, 2.6, 2.1]}}}, "in_rev-vdW-DF2": {"apart": {"Co(iPr-dad)2*": "no bond to the slab"}, "along_the_path": {"before": {"eV_against_the_top_on_the_structures_mesh": -0.49, "parting_Co1–N12_Å": 1.94, "bonded": "Co to 1 Co and 2 Si"}, "top": {"eV_against_the_top_on_the_structures_mesh": 0.0, "parting_Co1–N12_Å": 3.03, "bonded": "Co to 1 Co and 2 Si"}, "after": {"eV_against_the_top_on_the_structures_mesh": -2.12, "parting_Co1–N12_Å": 6.03, "bonded": "Co to 3 Co and 4 Si; N to 1 Si (×2)"}}, "at_the_top": {"bonds_to_the_slab_Å": {"Co1–Si(s)": [2.37, 2.67], "Co1–Co(s)": [2.55]}, "own_bonds_Å": {"C2–C6": 1.53, "C6–C8": 1.53, "C6–N12": 1.48, "N12–C13": 1.28, "C13–C15": 1.48, "C15–N17": 1.27, "N17–C18": 1.46, "C18–C20": 1.53, "C18–C24": 1.53, "C28–C32": 1.53, "C32–C34": 1.53, "Co1–N38": 1.98, "C32–N38": 1.47, "N38–C39": 1.31, "C39–C41": 1.42, "Co1–N43": 2.02, "C41–N43": 1.31, "N43–C44": 1.47, "C44–C46": 1.52, "C44–C50": 1.53}, "bader_charge_e": 0.23, "bader_charges_e": {"Co1": 0.55, "C2": 0.01, "C6": 0.32, "C8": 0.02, "N12": -1.04, "C13": 0.66, "C15": 0.67, "N17": -1.06, "C18": 0.36, "C20": 0.01, "C24": 0.03, "C28": 0.02, "C32": 0.32, "C34": 0.0, "N38": -1.07, "C39": 0.55, "C41": 0.55, "N43": -1.08, "C44": 0.33, "C46": 0.01, "C50": 0.02}, "work_function_eV": {"the_layer_alone": 4.18, "with_it": 3.05}, "moment_of_the_cell_μB": 1.6, "wavenumbers_cm-1": "51i 42 47 51 53 57 60 63 72 74 88 95 99 105 108 110 121 127 137 147 154 191 203 210 228 237 240 247 257 262 267 278 282 289 301 305 323 337 356 376 379 396 414 434 471 476 482 506 547 550 576 692 699 781 784 812 838 853 869 879 893 896 899 902 905 918 921 923 924 927 963 973 986 1009 1054 1088 1094 1105 1112 1117 1119 1129 1139 1143 1148 1153 1154 1254 1266 1269 1281 1290 1298 1303 1320 1327 1335 1337 1338 1344 1348 1356 1357 1361 1365 1377 1378 1415 1420 1422 1427 1428 1431 1432 1436 1440 1442 1443 1444 1448 1448 1450 1459 1465 1541 1587 1667 2841 2876 2882 2905 2911 2915 2925 2927 2929 2936 2938 2944 2946 2959 2986 2989 2993 2993 3001 3005 3009 3010 3012 3015 3022 3025 3028 3033 3039 3053 3057 3075", "to_the_nearest_spectators_Å": ["H52–H(l) 2.03"], "structure_Å": "Co1 0.00 0.00 1.74; C2 -1.80 4.05 3.79; H3 -2.07 4.85 3.08; H4 -1.61 4.53 4.77; H5 -2.66 3.38 3.89; C6 -0.58 3.31 3.25; H7 -0.79 3.02 2.21; C8 0.67 4.19 3.26; H9 0.91 4.52 4.28; H10 0.50 5.08 2.62; H11 1.54 3.65 2.85; N12 -0.26 2.04 3.96; C13 -0.23 2.10 5.24; H14 -0.45 3.04 5.78; C15 0.19 1.01 6.14; H16 0.58 1.39 7.11; N17 0.11 -0.23 5.86; C18 0.58 -1.24 6.80; H19 1.33 -1.82 6.22; C20 1.26 -0.75 8.08; H21 2.12 -0.10 7.87; H22 1.63 -1.62 8.65; H23 0.56 -0.21 8.73; C24 -0.58 -2.19 7.11; H25 -0.23 -3.04 7.70; H26 -1.36 -1.66 7.68; H27 -1.03 -2.56 6.18; C28 -2.82 -0.32 4.19; H29 -2.18 -0.63 5.03; H30 -2.55 0.71 3.93; H31 -3.87 -0.35 4.51; C32 -2.60 -1.26 3.00; H33 -3.08 -0.85 2.10; C34 -3.23 -2.64 3.26; H35 -2.94 -3.36 2.48; H36 -2.96 -3.04 4.25; H37 -4.32 -2.55 3.23; N38 -1.16 -1.27 2.73; C39 -0.45 -2.25 3.25; H40 -0.91 -3.12 3.71; C41 0.96 -2.08 3.28; H42 1.60 -2.85 3.73; N43 1.42 -0.94 2.82; C44 2.84 -0.60 3.03; H45 3.24 -0.36 2.03; C46 3.69 -1.74 3.60; H47 4.73 -1.42 3.65; H48 3.65 -2.63 2.96; H49 3.38 -2.02 4.62; C50 2.91 0.65 3.90; H51 2.51 0.46 4.91; H52 3.96 0.98 4.01; H53 2.32 1.47 3.45; Co(s) 0.20 0.96 -0.61; Si(s) 1.27 -0.97 0.00; Si(s) -1.94 0.88 0.13; H(l) 5.23 1.50 2.52"}}, "notes": ["In RPBE the reactant lies above the free molecule at this structure, so barriers and rates from that state mean little there."], "run_times": ["a search for a fragment's layers with the learned potential PET-MAD (274 atoms): 5,647 s on 16 vCPUs (AMD EPYC).", "anneals by molecular dynamics, and relaxations with a learned potential, and not DFT (170 atoms): 119 s on one shared H100.", "relaxations with a learned potential, and not DFT (170 atoms): 2 s on one shared H100.", "rev-vdW-DF2 relaxation of a slab in our DFT code, 5 runs (170 atoms): 358 to 687 s each on 16 vCPUs (AMD EPYC).", "rev-vdW-DF2 single point on a slab in our DFT code, with a search for lower electronic states, 2 runs (170 atoms): 112 to 1,217 s each on 16 vCPUs (AMD EPYC, Intel Xeon).", "a search for a fragment's poses with the learned potential PET-MAD (197 atoms): 2,518 s on 16 vCPUs (AMD EPYC).", "a search for a step's saddles with the learned potential PET-MAD, 2 runs (197 to 223 atoms): 10,060 to 11,599 s each on 16 vCPUs (AMD EPYC, Intel Xeon).", "a search for a fragment's poses among spectators with the learned potential PET-MAD (223 atoms): 1,293 s on 16 vCPUs (AMD EPYC).", "rev-vdW-DF2 search for a saddle and its ends in our DFT code, with the learned potential PET-MAD choosing the steps (223 atoms): 38,358 s on 16 vCPUs (Intel Xeon).", "r²SCAN+rVV10 single point on a slab in our DFT code, with a search for lower electronic states (170 atoms): 404 s on 16 vCPUs (AMD EPYC).", "optB88-vdW single point on a slab in our DFT code, with a search for lower electronic states (170 atoms): 166 s on 16 vCPUs (AMD EPYC).", "RPBE single point on a slab in our DFT code, with a search for lower electronic states (170 atoms): 100 s on 16 vCPUs (AMD EPYC).", "rev-vdW-DF2 relaxation of a held top in our DFT code, with the learned potential PET-MAD choosing the steps (223 atoms): 1,295 s on 16 vCPUs (Intel Xeon).", "a run of our DFT code that needed more memory (223 atoms): 6,143 s on 16 vCPUs (Intel Xeon).", "rev-vdW-DF2 search for a saddle and its ends in our DFT code, with the learned potential PET-MAD choosing the steps (223 atoms): 3,574 s on 32 vCPUs (AMD EPYC).", "rev-vdW-DF2 single point on a slab in our DFT code, with a search for lower electronic states (223 atoms): 397 s on 32 vCPUs (AMD EPYC).", "r²SCAN+rVV10 single point on a slab in our DFT code, with a search for lower electronic states (223 atoms): 804 s on 32 vCPUs (AMD EPYC).", "optB88-vdW single point on a slab in our DFT code, with a search for lower electronic states (223 atoms): 429 s on 32 vCPUs (AMD EPYC).", "RPBE single point on a slab in our DFT code, with a search for lower electronic states (223 atoms): 325 s on 32 vCPUs (AMD EPYC).", "rev-vdW-DF2 force constants of an adsorbate by finite differences in our DFT code, 9 runs (223 atoms): 1,936 to 4,120 s each on 16 vCPUs (AMD EPYC, Intel Xeon)."]}